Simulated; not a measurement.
{"formula": "CaZn5Ga2", "space_group": "Immm", "property": "orbital make-up of the electronic states", "method": {"name": "r²SCAN, with Löwdin's projections of the states", "program": "our DFT code", "known_error": "In our tests on 61 crystals, our DFT code and VASP agreed within 0.05 eV on a centre and 1 point on a share nine times in ten, but another choice of orbitals often changes a share by 10 to 60% of itself, and typically moves a centre by 0.1 eV, or by 0.3 for an early metal's d and 0.7 for a metal's p."}, "notes": ["Our DFT code projects the states on free atoms' orbitals, made orthogonal by Löwdin's method, and our own script averages over energy, so counts and shares are approximate.", "A shell's centre is the mean energy of the middle 80% of its filled states, over all its element's atoms, and its marks are the means around their 10% and 90% points. Its count includes its share of the bonds, so a formally empty shell has one too.", "In our tests against measurement (in arXiv:1505.05245 and arXiv:2007.11150), r²SCAN put the d states of Zn and Cd 1.6 to 3.2 eV too high.", "Energies are from the Fermi level, and states are counted down to −17 eV. A shell may have gaps between its marks, so its centre is a mean and needn't be a level. Weight in a distant band can pull a mark far out, and the centre too.", "Densities of states are of both spins, and are converged to about 5%, except beside narrow peaks and in dips. Those at the Fermi level are averaged over about 0.1 eV, so beside a steep edge they take in its tail.", "The rest of the states lies in shells that aren't named, such as most elements' outer s, or in no orbital, as between the atoms. Most metals' empty p shells aren't projected on, so their neighbours' counts and shares take in part of that weight.", "The empty d shell of Ca is projected on for the shares, and not for the counts.", "The d shell of Ca is wide enough to take in part of the neighbours' states, so its weight at the Fermi level can be too high."], "values": {"filled_shells": {"Zn 3d": {"electrons_per_atom": 10.0, "centre_eV": -7.71, "lower_mark_eV": -8.2, "upper_mark_eV": -7.3}, "Ga 4s": {"electrons_per_atom": 1.6, "centre_eV": -6.76, "lower_mark_eV": -9.7, "upper_mark_eV": -2.4}, "Ga 4p": {"electrons_per_atom": 3.6, "centre_eV": -3.01, "lower_mark_eV": -7.3, "upper_mark_eV": -0.7}}, "states_at_the_fermi_level_per_eV_per_atom": 0.22, "mean_states_per_eV_per_atom_in_ranges_from_the_fermi_level": {"−1.5 to 0 eV": 0.31, "−0.3 to 0 eV": 0.23, "0 to 0.3 eV": 0.23, "0 to 1.5 eV": 0.22}, "shares_at_the_fermi_level_percent": {"Ga 4p": 41, "Ca 3d": 15, "Ga 4s": 4, "Zn 3d": 2, "the rest": 38}, "states_at_the_fermi_level_per_eV_per_atom_of_its_element": {"Ca 3d": 0.26, "Zn 3d": 0.008, "Ga 4s": 0.034, "Ga 4p": 0.36}}, "structure": {"cell": {"a": 4.006, "b": 7.13, "c": 9.739}, "sites": [["Ca", "2a", 0, 0, 0], ["Zn", "2d", 0.5, 0, 0.5], ["Zn", "8l", 0, 0.1832, 0.3638], ["Ga", "4j", 0.5, 0, 0.2451]], "relaxed_in": "r²SCAN", "starting_structure": "a calculated one from the Alexandria database"}, "ground_state": {"method": "r²SCAN", "program": "our DFT code", "energy_above_hull_meV_per_atom": 57, "magnetic_order": "none"}, "notes_on_the_results": {"notes": ["Within 1.5 eV of the Fermi level the density of states, per eV and atom and averaged over about 0.1 eV, is highest (0.37) at the lower end of that range. Within 1.5 eV of the Fermi level it is lowest (0.17) at +1.45 eV."]}, "run_times": {"this_property": ["Our DFT code, r²SCAN single point with density of states, 2 runs (8 atoms, 10×10×10 k-mesh, 19×19×19 k-mesh for the density of states): 38 to 42 s each on 16 vCPUs (AMD EPYC).", "Of these, the runs added for the analysis of the shells (methods run: r²SCAN) used 11 vCPU-minutes.", "Of these, the runs added for the analysis of the Fermi level (methods run: r²SCAN) used 10 vCPU-minutes.", "A calculation may also rest on runs that weren't added for it."]}}